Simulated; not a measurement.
{"formula": "Cr2N", "space_group": "P-31m", "property": "relaxed structure and ground state", "method": {"name": "PBE+U (U = 2.8 eV on Cr)", "program": "dft", "in_general": "The crystal is relaxed with density functional theory in a plane-wave PAW code, using PBE+U, with spin. That is PBE, a GGA functional, with Dudarev's U of 2.4 eV on V, 2.8 eV on Cr, 3.9 eV on Mn, 3.5 eV on Fe, 3.32 eV on Co, 6.2 eV on Ni, 4.38 eV on Mo and 6.2 eV on W. DFT starts from a learned potential's guess (PET-MAD or PET-OMat) where that lies near the starting structure, and from the starting structure too where the guess goes far. A few collinear magnetic orders are tried wherever a moment survives, and the relaxation keeps the starting symmetry unless such an order, or an order of the orbitals, lowers it. All this is at 0 K, for perfectly ordered crystals, without zero-point energy, spin–orbit coupling or long-range dispersion forces. Each U acts on the metal's d orbitals, made orthogonal to its neighbours' orbitals. The values are those that Wang et al. use (2021, Sci. Rep. 11, 15496), but we refitted V's, Cr's and Fe's to measured enthalpies, since theirs act on other orbitals and are too strong on these. With a U the d electrons can settle in several states. So where a magnetic ion's electrons have a choice of orbitals, or a magnet has little or no gap, the DFT code searches for the lowest state within the cell. Where its orbitals have less symmetry than the crystal, the atoms are free to follow.", "caveats": ["The U was chosen for oxides and halides, and favours moments. In our tests of r²SCAN+U the alloy FeAl, which has no magnetic order, got 2.7 μB on Fe."]}, "notes": ["The U was chosen for oxides and halides, and favours moments. In our tests of r²SCAN+U the alloy FeAl, which has no magnetic order, got 2.7 μB on Fe."], "caution": "Some of these results are doubtful; see the notes after them.", "values": {"volume_Å3_per_atom": 12.21, "density_g_per_cm3": 5.35, "band_gap_eV": 0.0, "magnetic_order": "antiferromagnetic", "net_spin_moment_μB_per_formula_unit": 0.0, "largest_atomic_spin_moment_μB": 2.94}, "structure": {"cell": {"a": 5.148, "c": 4.789}, "sites": [["Cr", "6k", 0.3312, 0, 0.2512], ["N", "1a", 0, 0, 0], ["N", "2d", "1/3", "2/3", 0.5]], "relaxed_in": "PBE+U (U = 2.8 eV on Cr)", "starting_structure": "a measured one from the Crystallography Open Database", "before_relaxation": {"space_group": "P-31m", "cell": {"a": 4.811, "c": 4.477}, "sites": [["Cr", "6k", 0.333, 0, 0.2491], ["N", "1a", 0, 0, 0], ["N", "2d", "1/3", "2/3", 0.5]]}}, "measured": ["Measured at an unlisted temperature: a = 4.811 Å and c = 4.477 Å (Cabana et al., Inorganic Chemistry, 2004; COD 4311894). The relaxed volume is 22.5% larger. In the measured cell, the relaxed fractional coordinates put every atom within 0.02 Å of its measured place."], "notes_on_the_results": {"notes": ["Relaxed Cr₂N: space group P-31m, 9 atoms in the primitive cell, 12.21 Å³ per atom, 5.35 g/cm³", "Neighbours: Cr has 3 N at 2.09 Å and 12 Cr at 2.93 to 2.98 Å. N1 has 6 Cr at 2.09 Å [NCr₆ octahedron]. N2 has 6 Cr at 2.09 Å [NCr₆ octahedron].", "Formation energy: not given, since in PBE+U it is measured from an energy of Cr fitted to oxides and halides, which may not hold here. In our tests in r²SCAN+U such fitted energies put FeS₂, MoS₂, VN, WC and NiAl 0.3 to 0.6 eV per atom above their measured enthalpies.", "Energy above competing phases: not given, for the same reason.", "Magnetism: antiferromagnetic, with no net moment. Spins are opposed in 2/3 of the Cr–Cr pairs at 2.93 Å and in 2/3 at 2.95 Å. The spins form alternating (100) layers, 1.5 Å apart. The pairs that N bridges at over 140° are Cr–N–Cr at 4.18 Å (179 to 180°), all parallel. The moments within atomic spheres, whose radii are about 0.4 of each atom's shortest bond and so grow with it, are Cr ±2.94 and ±2.87; N1 ±0.14; N2 ±0.16 μB.", "This is the lowest state found from 32 collinear starts. On one structure close to the final one, rougher runs with fewer k-points give the states these energies in meV per Cr, by the share of pairs that are opposed: this order (2/3 of Cr–Cr at 2.93 Å, 2/3 at 2.95 Å and none of bridged Cr–Cr at 4.18 Å), −382; 1/3 of Cr–Cr at 2.93 Å, 3/5 at 2.95 Å and 5/9 of bridged Cr–Cr at 4.18 Å, −376; 2/3 of Cr–Cr at 2.93 Å, 2/5 at 2.95 Å and 7/9 of bridged Cr–Cr at 4.18 Å, −364; all of Cr–Cr at 2.93 Å, 3/5 at 2.95 Å and all of bridged Cr–Cr at 4.18 Å, −225; parallel, 0. With each relaxed and with the full k-points, this state lies 376 meV per Cr below parallel spins. The list leaves out further states, from −274 up.", "By our own fit to the orders' energies, the couplings compete. So a non-collinear order, which this search leaves out, is likely to be lower.", "This order strains the crystal by up to 0.9% and shifts atoms by up to 0.09 Å, which is averaged out in the structure above. Before that averaging, 2/3 of Cr has 3 N (1 at 2.08, 1 at 2.10 and 1 at 2.11 Å) and 1/3 has 3 N (2 at 2.07 and 1 at 2.09 Å).", "Occupations of the d shells' natural orbitals, out of 1 for each spin, with U = 2.8 eV on Cr: Cr, majority 0.96, 0.95, 0.91, 0.79, 0.68 and minority 0.17, 0.16, 0.10, 0.08, 0.07.", "These electrons may settle in several states, and this is the lowest that a search found in this cell.", "Band gap (PBE+U): none, so it is a metal. The density of states at the Fermi level, averaged over about 0.1 eV, is 0.39 per eV per atom."], "on_the_method": {"caveats": ["Formation energy: not given, since in PBE+U it is measured from an energy of Cr fitted to oxides and halides, which may not hold here. In our tests in r²SCAN+U such fitted energies put FeS₂, MoS₂, VN, WC and NiAl 0.3 to 0.6 eV per atom above their measured enthalpies."]}}, "run_times": {"this_calculation": ["PBE+U single point, 35 runs: from 8 s (9 atoms, 8×8×8 k-mesh, light settings) to 1.7 min (9 atoms, 392 k-points, spin-polarised, light settings) on 4 vCPUs, summing to 19 min.", "PBE+U single point, 30 runs (spin-polarised): from 5 s (18 atoms, 144 k-points, light settings) to 77 s (18 atoms, 256 k-points, light settings) on 16 vCPUs, summing to 7.7 min.", "PBE+U search for the lowest filling of the orbitals, 3 runs (spin-polarised, light settings): from 15 s (18 atoms, 12 k-points) to 3.3 min (9 atoms, 36 k-points) on 4 vCPUs (Intel Xeon), summing to 3.9 min.", "PBE+U relaxation, 23 runs (spin-polarised): from 8 s (9 atoms, 8×8×8 k-mesh, 6 steps) to 80 s (18 atoms, 192 k-points, 11 steps) on 16 vCPUs, summing to 11 min.", "PBE+U single point with band energies (18 atoms, 392 k-points, bands at 309 k-points, spin-polarised): 64 s on 16 vCPUs (Intel Xeon).", "Together these used 6.8 vCPU-hours."]}}